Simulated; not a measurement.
{"material": "amorphous Al₇₈B₁₀Li₇Si₅ oxide", "nominal_atomic_percent": {"Al": 31.77, "B": 4.07, "Li": 2.85, "O": 59.27, "Si": 2.04}, "how_its_cells_were_made": "The learned potential PET-MAD-S 1.6 cooled 6 melts of about 99 atoms (starting temperature 3300 to 3700 K) at 90 to 100 K/ps, with its pressure corrected to DFT's, to 45% of their starting temperature, and then to 300 K in a few ps. VASP, in r²SCAN+rVV10 without spin, then relaxed each glass's atoms and volume at 0 K. Springs kept the hot anions from pairing. So fast a quench leaves more disorder than a real glass has, and the composition may really crystallise or unmix.", "cell": "Number 5 of 6. One cell's values scatter about the glass's.", "atoms_in_the_cell": {"Al": 32, "B": 4, "Li": 2, "O": 59, "Si": 2}, "structure": {"method": "A learned potential's quench, last relaxed in r²SCAN+rVV10 by our DFT code.", "cubic_cell_side_angstrom": 10.201, "positions_angstrom": {"Al": [[2.4, 5.49, 9.97], [2.94, 7.14, 6.62], [10.14, 1.94, 2.47], [6.82, 1.68, 8.82], [6.46, 1.17, 5.3], [9.83, 7.1, 0.22], [0.24, 5.71, 7.43], [1.64, 5.83, 2.22], [8.02, 5.24, 8.79], [7.82, 10.02, 2.71], [4.73, 3.04, 9.91], [0.3, 8.66, 7.66], [5.2, 6.9, 9.19], [9.33, 6.25, 3.62], [3.75, 9.18, 5.07], [2.41, 0.34, 2.75], [7.46, 7.21, 1.44], [1.56, 4.36, 4.98], [8.94, 0.78, 0.03], [2.86, 3.3, 2.21], [5.89, 3.32, 7.07], [4.58, 9.86, 9.58], [5.53, 2.06, 2.57], [1.1, 0.86, 5.58], [4.3, 7.45, 1.54], [7.46, 8.51, 8.72], [6.59, 4.19, 4.1], [8.47, 4.39, 5.99], [3.3, 4.75, 7.6], [3.81, 5.81, 4.14], [6.33, 8.76, 4.33], [8.43, 7.58, 5.92]], "B": [[3.2, 2.2, 6.59], [9.23, 1.85, 5.26], [4.94, 9.86, 2.23], [2.71, 10.02, 7.52]], "Li": [[6.01, 6.3, 6.55], [9.99, 2.82, 7.59]], "O": [[3.63, 6.85, 10.11], [5.4, 5.38, 3.72], [5.27, 10.02, 5.23], [3.42, 1.04, 7.24], [8.16, 2.65, 5.15], [6.92, 3.25, 2.3], [0.45, 0.94, 9.84], [9.13, 0.56, 1.82], [7.33, 8.35, 2.79], [1.21, 6.61, 0.72], [10.14, 1.56, 4.2], [0.52, 8.62, 9.44], [2.09, 4.43, 1.2], [5.71, 2.47, 4.3], [4.09, 0.76, 2.68], [7.73, 4.86, 0.31], [3.68, 7.42, 5.03], [1.69, 5.1, 8.33], [9.07, 6.57, 1.88], [3.17, 6.6, 2.62], [5.85, 6.87, 0.87], [6.47, 1.65, 7.02], [8.43, 3.82, 7.78], [4.24, 6.3, 7.64], [9.49, 3.36, 1.79], [9.44, 7.71, 4.55], [7.77, 0.14, 9.07], [4.07, 3.26, 6.85], [8.22, 5.01, 4.21], [0.75, 5.46, 3.68], [2.75, 5.35, 5.9], [6.54, 4.48, 6.0], [6.83, 6.56, 8.48], [7.94, 2.26, 0.03], [8.26, 8.08, 0.09], [1.16, 7.27, 7.02], [1.71, 1.93, 2.38], [2.89, 4.12, 3.75], [7.57, 0.08, 4.42], [2.24, 10.08, 4.47], [4.85, 8.72, 3.16], [6.25, 0.44, 2.08], [5.18, 1.3, 9.6], [9.59, 6.08, 9.01], [3.35, 8.92, 6.89], [8.81, 6.04, 6.65], [9.75, 1.35, 6.4], [2.11, 2.39, 5.79], [1.31, 10.05, 7.13], [2.8, 9.9, 9.1], [6.07, 3.43, 8.81], [3.66, 4.23, 9.31], [8.77, 8.57, 7.39], [4.47, 9.25, 1.01], [1.79, 9.61, 1.41], [5.62, 8.68, 8.84], [6.74, 7.69, 5.6], [4.42, 2.96, 1.46], [0.22, 4.28, 6.13]], "Si": [[8.03, 3.53, 1.13], [1.41, 9.84, 10.08]]}}, "density": {"method": "The volume that VASP's r²SCAN+rVV10 gave after the learned potential's quench.", "known_error": "It was 4% from the measured density (root mean square) in 45 oxide glasses and dense films.", "g_per_cm3": 3.0}, "thermal_conductivity": {"method": "Calculated by the harmonic theory of Allen and Feldman, in r²SCAN+rVV10 without spin, by our plane-wave PAW DFT code. That relaxed the cell's atoms again at its volume, to 0.003 eV/Å, and found its force constants by perturbation theory, at 500 eV and Γ. They were interpolated to 4×4×4 wavevectors, with the long-ranged forces of the Born charges. A mode's diffusivity sums its couplings to the others by the heat flux, and we gave that sum's delta function a Gaussian's standard deviation of 1.6 meV, which is four spacings of the lower half of the modes. The modes have Bose–Einstein statistics, and the structure is frozen at every temperature. Anharmonicity, the long free paths of sound waves, any electrons' heat and a film's interfaces are left out.", "known_error": "It usually reads low, and it failed its check on films. For about 55 bulk oxide glasses at room temperature, it gave a median 0.8 of the measured value, and 0.65 to 1.1 for eight in ten. About a quarter of those were measured as diffusivities, which we multiplied by our own heat capacities. For 19 oxide and nitride films the median was 0.8 too, but that range was 0.5 to 1.6, and it predicted the changes between one laboratory's films no better than assuming none. In–Zn and In–Ga–Zn oxides read 0.45 to 0.75, and no oxide of Hf or Zr could be checked. Other temperatures are nearly unchecked, and the cold values can be much lower still, as Si₃N₄'s was at 100 K.", "at_300_k_w_per_m_k": 1.38, "along_x_y_and_z_at_300_k_w_per_m_k": [1.46, 1.2, 1.47], "by_temperature_w_per_m_k": {"100 K": 0.528, "150 K": 0.835, "200 K": 1.07, "250 K": 1.25, "300 K": 1.38, "400 K": 1.55, "500 K": 1.65, "600 K": 1.71}}, "dielectric_response": {"method": "Perturbation theory in r²SCAN+rVV10 by our DFT code, on a shifted 2×2×2 mesh, with the ions' part from the harmonic modes at Γ. One soft mode can dominate that part in a cell.", "known_error": "These weren't themselves checked against measurements. In 356 oxide cells both constants were a median 2% above those of a method in VASP, whose static constant erred by about 25% against measured oxides. That one was 1.6 to 1.8 times too high for five of nine films with much La or Zr, and only 0.4 to 0.6 of the four highest measured constants, those of Nb₂O₅, SrTa₂O₆, LaLuO₃ and a bismuth borate.", "electronic_dielectric_constant": 2.73, "static_dielectric_constant": 7.84, "mean_born_charges_e": {"Al": 2.76, "B": 2.26, "Li": 1.07, "O": -1.79, "Si": 3.15}}, "run_times": ["r²SCAN+rVV10 relaxation, perturbation theory with a field and Allen–Feldman sums in our DFT code (99 atoms): 357 s on 16 vCPUs (AMD EPYC)."]}